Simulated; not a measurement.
{"formula": "MgIrB", "space_group": "P-6m2", "property": "orbital make-up of the electronic states", "method": {"name": "r²SCAN, with Löwdin's projections of the states", "program": "our DFT code", "known_error": "In our tests on 61 crystals, our DFT code and VASP agreed within 0.05 eV on a centre and 1 point on a share nine times in ten, but another choice of orbitals often changes a share by 10 to 60% of itself, and typically moves a centre by 0.1 eV, or by 0.3 for an early metal's d and 0.7 for a metal's p."}, "notes": ["Our DFT code projects the states on free atoms' orbitals, made orthogonal by Löwdin's method, and our own script averages over energy, so counts and shares are approximate.", "A shell's centre is the mean energy of the middle 80% of its filled states, over all its element's atoms, and its marks are the means around their 10% and 90% points. Its count includes its share of the bonds, so a formally empty shell has one too.", "Energies are from the Fermi level, and states are counted down to −12 eV, or −17 for B 2p. A shell may have gaps between its marks, so its centre is a mean and needn't be a level. Weight in a distant band can pull a mark far out, and the centre too.", "Densities of states are of both spins, and are converged to about 5%, except beside narrow peaks and in dips. Those at the Fermi level are averaged over about 0.1 eV, so beside a steep edge they take in its tail.", "These states are calculated without spin–orbit coupling, which would split Ir 5d."], "caution": "Some of these results are doubtful; see the notes after them.", "structure": {"cell": {"a": 3.499, "c": 4.019}, "sites": [["Mg", "1a", 0, 0, 0], ["Ir", "1d", "1/3", "2/3", 0.5], ["B", "1f", "2/3", "1/3", 0.5]], "relaxed_in": "r²SCAN", "starting_structure": "a calculated one from the Alexandria database"}, "values": {"filled_shells": {"Ir 5d": {"electrons_per_atom": 8.1, "centre_eV": -3.86, "lower_mark_eV": -6.5, "upper_mark_eV": -2.0}, "B 2p": {"electrons_per_atom": 2.7, "centre_eV": -4.72, "lower_mark_eV": -6.5, "upper_mark_eV": -1.6}}, "states_at_the_fermi_level_per_eV_per_atom": 0.25, "mean_states_per_eV_per_atom_in_ranges_from_the_fermi_level": {"−1.5 to 0 eV": 0.23, "−0.3 to 0 eV": 0.23, "0 to 0.3 eV": 0.27, "0 to 1.5 eV": 0.34}, "shares_at_the_fermi_level_percent": {"Ir 5d": 35, "B 2p": 26, "the rest": 40}, "states_at_the_fermi_level_per_eV_per_atom_of_its_element": {"Ir 5d": 0.26, "B 2p": 0.2}}, "ground_state": {"method": "r²SCAN", "program": "our DFT code", "energy_above_hull_meV_per_atom": 58, "magnetic_order": "none"}, "notes_on_the_results": {"notes": ["Within 1.5 eV of the Fermi level the density of states, per eV and atom and averaged over about 0.1 eV, is highest (0.42) at +1.40 eV. Within 1.5 eV of the Fermi level it is lowest (0.21) at −0.85 eV.", "The rest of the states lies in shells that aren't named, such as most elements' outer s, or in no orbital, as between the atoms. At the Fermi level it is so large that the named shells are a poor description. Most metals' empty p shells aren't projected on, so their neighbours' counts and shares take in part of that weight.", "The remaining notes are on the crystal's structure and ground state.", "Another structure of this formula, one from the Materials Project in space group P6_222, lies 58 meV per atom below the crystal."]}, "run_times": {"this_property": ["Our DFT code, r²SCAN single point with density of states (3 atoms, 1,296 k-points, 7,744-point k-mesh for the density of states): 15 s on 4 vCPUs (Intel Xeon)."]}}